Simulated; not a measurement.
{"formula": "Y3Pt8Au", "space_group": "R3m", "property": "orbital make-up of the electronic states", "method": {"name": "r²SCAN, with Löwdin's projections of the states", "program": "our DFT code", "known_error": "In our tests on 61 crystals, our DFT code and VASP agreed within 0.05 eV on a centre and 1 point on a share nine times in ten, but another choice of orbitals often changes a share by 10 to 60% of itself, and typically moves a centre by 0.1 eV, or by 0.3 for an early metal's d and 0.7 for a metal's p."}, "notes": ["Our DFT code projects the states on free atoms' orbitals, made orthogonal by Löwdin's method, and our own script averages over energy, so counts and shares are approximate.", "A shell's centre is the mean energy of the middle 80% of its filled states, over all its element's atoms, and its marks are the means around their 10% and 90% points. Its count includes its share of the bonds, so a formally empty shell has one too.", "Energies are from the Fermi level, and states are counted down to −12 eV, or −17 for Y 4d. A shell may have gaps between its marks, so its centre is a mean and needn't be a level. Weight in a distant band can pull a mark far out, and the centre too.", "Densities of states are of both spins, and are converged to about 5%, except beside narrow peaks and in dips. Those at the Fermi level are averaged over about 0.1 eV, so beside a steep edge they take in its tail.", "The rest of the states lies in shells that aren't named, such as most elements' outer s, or in no orbital, as between the atoms. Most metals' empty p shells aren't projected on, so their neighbours' counts and shares take in part of that weight.", "The d shell of Y is wide enough to take in part of the neighbours' states, so its weight in the filled states and at the Fermi level can be too high.", "These states are calculated without spin–orbit coupling, which would split Au 5d and Pt 5d."], "values": {"filled_shells": {"Y 4d": {"electrons_per_atom": 2.0, "centre_eV": -3.26, "lower_mark_eV": -6.0, "upper_mark_eV": -0.6}, "Pt 5d": {"electrons_per_atom": 9.0, "centre_eV": -3.49, "lower_mark_eV": -5.7, "upper_mark_eV": -1.3}, "Au 5d": {"electrons_per_atom": 9.7, "centre_eV": -4.07, "lower_mark_eV": -5.4, "upper_mark_eV": -2.2}}, "states_at_the_fermi_level_per_eV_per_atom": 0.49, "mean_states_per_eV_per_atom_in_ranges_from_the_fermi_level": {"−1.5 to 0 eV": 0.66, "−0.3 to 0 eV": 0.53, "0 to 0.3 eV": 0.42, "0 to 1.5 eV": 0.4}, "shares_at_the_fermi_level_percent": {"Pt 5d": 56, "Y 4d": 19, "Au 5d": 1, "the rest": 24}, "states_at_the_fermi_level_per_eV_per_atom_of_its_element": {"Y 4d": 0.38, "Pt 5d": 0.41, "Au 5d": 0.05}}, "structure": {"cell": {"a": 5.365, "c": 26.41}, "sites": [["Y", "3a", 0, 0, 0], ["Y", "3a", 0, 0, 0.1308], ["Y", "3a", 0, 0, 0.5204], ["Pt", "3a", 0, 0, 0.3207], ["Pt", "3a", 0, 0, 0.8207], ["Pt", "9b", 0.1664, 0.8336, 0.4053], ["Pt", "9b", 0.1685, 0.8315, 0.9029], ["Au", "3a", 0, 0, 0.6382]], "relaxed_in": "r²SCAN", "starting_structure": "a calculated one from the Alexandria database"}, "ground_state": {"method": "r²SCAN", "program": "our DFT code", "energy_above_hull_meV_per_atom": 15, "magnetic_order": "none"}, "notes_on_the_results": {"notes": ["Within 1.5 eV of the Fermi level the density of states, per eV and atom and averaged over about 0.1 eV, is highest (1.18) at −1.40 eV. Within 1.5 eV of the Fermi level it is lowest (0.23) at +1.30 eV."]}, "run_times": {"this_property": ["Our DFT code, r²SCAN single point with density of states (12 atoms, 8×8×8 k-mesh, 14×14×14 k-mesh for the density of states): 54 s on 16 vCPUs (AMD EPYC)."]}}